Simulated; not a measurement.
{"formula": "Cu2CdI2Br2", "space_group": "P2", "property": "Bader charges", "method": {"name": "r²SCAN+rVV10, with Bader's analysis of the density", "program": "our DFT code", "known_error": "In our tests on over 100 crystals, our DFT code's and VASP's mean charges of an element differed by 0.01 e in the median, and by about 0.3 e at most, in perchlorates, where our DFT code's match a calculation with all the electrons."}, "notes": ["A Bader charge is not an oxidation state: in a salt it's usually smaller, and in an alloy it also counts how the atoms share the space.", "Our own script averages the atoms' charges, and gives any maximum of the density on a bond between two like atoms of a non-metal or metalloid to those atoms.", "The values leave out spin–orbit coupling.", "The remaining notes are on the crystal's structure and ground state.", "r²SCAN binds monovalent Cu in halides too weakly against divalent Cu and the metal, by 0.3 to 0.5 eV for each Cu atom in our tests against measurement. So it makes the real CuCl, CuBr and CuI unstable, and halides with less Cu too stable.", "r²SCAN+rVV10 puts Cu's and Ag's filled d levels too high, so such a compound's gap is typically 1 to 2 eV too narrow, and can close."], "structure": {"cell": {"a": 5.931, "b": 5.744, "c": 6.045, "beta": 91.93}, "sites": [["Cu", "1a", 0, 0, 0], ["Cu", "1c", 0.5, 0.5063, 0], ["Cd", "1b", 0, 0.5134, 0.5], ["I", "2e", 0.2765, 0.232, 0.2501], ["Br", "2e", 0.2552, 0.7669, 0.7726]], "relaxed_in": "r²SCAN+rVV10", "starting_structure": "a calculated one from the Open Quantum Materials Database"}, "values": {"mean_charges_e": {"Cu": 0.45, "Cd": 0.9, "I": -0.37, "Br": -0.54}, "mean_basin_volumes_Å3": {"Cu": 16.2, "Cd": 21.8, "I": 41.5, "Br": 34.3}}, "ground_state": {"method": "r²SCAN+rVV10", "program": "our DFT code", "energy_above_hull_meV_per_atom": 78, "magnetic_order": "none"}, "run_times": {"this_property": ["Our DFT code, r²SCAN+rVV10 single point with Bader charges (7 atoms, 200 k-points): 56 s on 4 vCPUs (Intel Xeon)."]}}